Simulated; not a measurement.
{"formula": "KCuF3", "space_group": "I4/mcm", "property": "the electronic and static permittivities, Born charges and optical vibrations at Γ", "method": {"name": "the dielectric response, starting from the crystal as relaxed in HSEsol", "program": "our DFT code", "run_in": "HSEsol", "as_run": ["Our DFT code calculated the response to a field and the vibrations at Γ by perturbation theory in HSEsol, for the relaxed crystal, in its magnetic order. The force constants come from a coarser k-mesh than usual, on which soft polar vibrations come out too soft."], "by_quantity": ["birefringence: HSEsol, of the electrons alone, at long wavelengths; in size", "refractive index: HSEsol, of the electrons alone, at long wavelengths"], "in_general": "Perturbation theory gives the electronic permittivity and, except in most magnets, the Born charges. Where it can't take the ground state's functional, another stands in. Harmonic vibrations give the ions' part. Against measurements, r²SCAN's electronic permittivity was typically 5% off (HSE06's 2%), at worst 31% high or 66% low, and the top frequency 3%. Across 120 crystals, r²SCAN's static permittivity was typically 4% off below 20, and 21% above. Our DFT code gives the electrons' response and force constants. A repeat uses VASP. Our own scripts take slopes where runs give only forces or Berry phases, impose symmetry and sum rules, find the modes, and apply Gonze and Lee's formulas."}, "caution": "Some of these results are doubtful; see the notes after them.", "structure": {"cell": {"a": 5.827, "c": 7.744}, "sites": [["K", "4a", 0, 0, 0.25], ["Cu", "4d", 0, 0.5, 0], ["F", "4b", 0, 0.5, 0.25], ["F", "8h", 0.2264, 0.7264, 0]], "relaxed_in": "HSEsol", "starting_structure": "a measured one from the Crystallography Open Database"}, "values": {"electronic_permittivity": 2.38, "static_permittivity": 7.8, "refractive_index": 1.543, "birefringence": 0.031, "lowest_optical_vibration_at_Γ_in_cm⁻¹": 28, "highest_vibration_at_Γ_without_the_longitudinal_shift_in_cm⁻¹": 562, "highest_vibration_at_Γ_with_the_longitudinal_shift_in_cm⁻¹": 570}, "notes_on_the_results": {"notes": ["Our DFT code calculated the response to a field and the vibrations at Γ by perturbation theory in HSEsol, for the relaxed crystal, in its magnetic order. The force constants come from a coarser k-mesh than usual, on which soft polar vibrations come out too soft.", "Electronic permittivity ε∞, with the ions held: 2.35 in the plane of a and b and 2.45 along c, with a mean of 2.38. Well below the gap and above the vibrations, the mean gives a refractive index of 1.543, and the birefringence is 0.031, with the higher index for a field along c.", "Born charges in e, as means over directions: K +1.20, Cu +2.16 (principal values +1.91, +2.26 and +2.30), F1 −1.11 (principal values −1.82, −0.75 and −0.75), F2 −1.13 (principal values −1.68, −0.86 and −0.84).", "Static permittivity, with the ions free and the cell held: 8.14 in the plane of a and b and 7.00 along c, with a mean of 7.76. Of the 5.38 that the ions add to the mean, 2.25 comes from the vibration at 116 cm⁻¹ (kinetic energy 73% K and 17% F), 0.97 from that at 190 cm⁻¹ (57% Cu and 43% F) and 0.80 from that at 120 cm⁻¹ (75% K, 13% Cu and 11% F). The polar vibrations' mean frequency, weighted by what each adds and taken over inverse squares, is 142 cm⁻¹.", "Optical vibrations at Γ, without the longitudinal shift, run from 28 to 562 cm⁻¹, and number 27. The lowest one's kinetic energy is 99% F, and the highest one's 100% F. With the field that a long polar wave brings, the highest frequency in any direction is 570 cm⁻¹, and that vibration's kinetic energy is 78% F and 21% Cu."]}, "run_times": {"this_calculation": ["Our DFT code, HSEsol DFPT Γ-point phonons with their ground state (20 atoms, 3×3×3 k-mesh, spin-polarised): 22 min on 32 vCPUs (Intel Xeon).", "Our DFT code, HSEsol single point (20 atoms, 36 k-points, spin-polarised): 2.1 min on 16 vCPUs (AMD EPYC).", "Our DFT code, HSEsol DFPT permittivity and Born charges with their ground state (20 atoms, 36 k-points, spin-polarised): 7.0 min on 32 vCPUs (AMD EPYC).", "Together these used 16 vCPU-hours."]}}